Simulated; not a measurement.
{"step": "CHNH* → CH* + NH*", "face": "PtSi(011)", "about": "Part of a network of reactions for the thermal atomic layer deposition of PtSi on itself. The slab was cut from the crystal at rev-vdW-DF2's lattice (a = 5.657, b = 3.626, c = 5.967 Å), and is 8.2 Å thick, with its lowest 50% of atoms held and Si outermost. In rev-vdW-DF2 it had the lowest surface energy of 37 endings of 9 low-index faces that aren't polar, each in its smallest cell, at chemical potentials midway between those of the film's equilibria with its two neighbouring solids. In rev-vdW-DF2's tests of this slab with Cl, CO and an adatom, a finer k-mesh than the energies' moved an energy of adsorption by up to 0.02 eV (1.4%), and more held layers by 0.11 eV (9.7%), where the percentages are of those energies' mean size.", "method": "Plane-wave PAW DFT in our DFT code. rev-vdW-DF2 made the structures and vibrations, from starts that learned potentials proposed, and r²SCAN+rVV10, optB88-vdW and RPBE are single points on those structures. optB88-vdW is close kin to rev-vdW-DF2, so their agreement shows little, and RPBE has no dispersion, so it binds large fragments too weakly. A star marks what is adsorbed. Each fragment is alone in its cell on a clean face, where a film that grows is crowded and rough. Energies are electronic, with no zero-point energy unless they say so. The slab is Pt48Si48, with its lowest 48 atoms held, in a cell of 1.58 nm² by 25 Å, with a dipole correction. Its k-mesh is 2×2 shifted for structures and 2×2 shifted for energies, which are extrapolated from a Gaussian smearing of 0.2 eV. Each energy had a search for lower electronic states. rev-vdW-DF2's also tested for a magnet, and the other methods have spin only where it found one. Wavenumbers are with the slab held still, so by the reduced mass the stretch of a bond to one of its atoms is too low, by up to about half where that atom is much the lighter. Reactants and products are each at their lowest found, and apart, from runs that aren't among those timed here. Atoms count as bonded within 1.22 times the sum of their covalent radii plus 0.1 Å, and hollows of different stacking aren't told apart.", "search": "The learned potential PET-MAD began 18 scans and 40 guesses with the bonds half made, and refined the lowest, which it also tried at 24 other places. Another learned potential climbed from 32 copies of the lowest tops. DFT tried 4 of the lowest paths, and a lower one may exist. Moves between sites and conformers are taken to be faster than the step. One calculator jumped between all these structures, which is the likely cause of any warning on its trajectory's energy.", "known_errors": ["Against 15 barriers of small molecules on Ru, Rh, Ir and NiAl, derived from measurements (three are those of functionals that match molecular beams, one of them RPBE), the mean absolute error was 0.41 eV (46% of the mean size) in rev-vdW-DF2, 0.50 (55%) in r²SCAN+rVV10, 0.35 (39%) in optB88-vdW and 0.16 (18%) in RPBE. On average rev-vdW-DF2 put the 7 from the gas 0.56 eV (77%) too low, the 5 splittings on the surface 0.29 eV (31%) too low and the 3 recombinations 0.28 eV (22%) too high. In rev-vdW-DF2, 29 differences between them of over 0.2 eV (0.87 on average) were 58% off, and 86% had the right sign. So rev-vdW-DF2 missed our pass mark (0.2 eV and 25%, with differences under 50% off and 85% right in sign). RPBE met it. Trends between faces are barely tested. No measured case had a halogen, a precursor or a large ligand, or was on Mo or a silicide.", "A random 162 steps were searched again on PET-MAD alone, about three times as hard and from another seed. In rev-vdW-DF2 its top was over 0.1 eV lower (about 14% of a typical barrier) in 24, and that much higher in 11. Only 10 of the lower ones were converged saddles that lead to the products, and those were at most 0.5 eV lower.", "As a test of the program alone, VASP made r²SCAN+rVV10 single points on the same structures for 1099 steps of smaller fragments without spin. Its barriers differed from our DFT code's by a mean 0.004 eV (0.6% of their mean size), and by at most 0.03."], "outcome": "The top is a saddle that was converged on DFT's forces, with a negative curvature along its mode. DFT relaxations from its two sides gave the structures before and after it. Those could stop at 0.05 eV/Å, so either may be a shelf and no true minimum.", "top_above_the_reactants_eV": {"rev-vdW-DF2": 2.06, "r²SCAN+rVV10": 2.26, "optB88-vdW": 1.99, "RPBE": 2.17, "range": "0.27 eV, 13% of their mean size (0.27 eV without RPBE)"}, "reaction_energy_eV": {"rev-vdW-DF2": 0.85, "r²SCAN+rVV10": 0.77, "optB88-vdW": 0.7, "RPBE": 0.86, "range": "0.16 eV, 20% of their mean size (0.15 eV without RPBE)", "signs": "agree"}, "rates": {"about": "By transition-state theory, at kT/h over the highest in free energy of the top and the two sides, with no tunnelling, diffusion or count of equivalent paths. Where two fragments meet, a constant is per site, and is to be multiplied by both coverages. The adsorbate's atoms vibrate harmonically on a rigid slab, with imaginary modes and those under 50 cm⁻¹ raised to that, which understates the entropy of what is loosely bound.", "°C": [200, 300, 400], "forward": {"rev-vdW-DF2_zero_point_change_to_the_top_eV": -0.08, "rev-vdW-DF2_prefactor_over_the_top_at_300_°C_per_s": "7.7e+12", "log10_rate_constant_per_s": {"rev-vdW-DF2": [-8.3, -4.6, -1.9], "r²SCAN+rVV10": [-10.4, -6.3, -3.4], "optB88-vdW": [-7.5, -3.9, -1.4], "RPBE": [-9.5, -5.5, -2.7], "range": [2.9, 2.4, 2.0], "range_without_RPBE": [2.9, 2.4, 2.0]}}, "backward": {"rev-vdW-DF2_zero_point_change_to_the_top_eV": -0.03, "rev-vdW-DF2_prefactor_over_the_top_at_300_°C_per_s": "7.6e+12", "log10_rate_constant_per_s": {"rev-vdW-DF2": [0.3, 2.5, 4.1], "r²SCAN+rVV10": [-2.7, 0.1, 2.0], "optB88-vdW": [-0.5, 1.8, 3.5], "RPBE": [-0.8, 1.6, 3.3], "range": [3.0, 2.4, 2.1], "range_without_RPBE": [3.0, 2.4, 2.1]}}}, "in_rev-vdW-DF2": {"apart": {"CHNH*": "C to 1 Pt and 1 Si; N to 1 Si", "CH*": "C to 1 Pt and 2 Si", "NH*": "N to 2 Si"}, "along_the_path": {"before": {"eV_against_the_top_on_the_structures_mesh": -2.07, "parting_C1–N3_Å": 1.41, "bonded": "C to 1 Pt and 1 Si; N to 1 Si"}, "top": {"eV_against_the_top_on_the_structures_mesh": 0.0, "parting_C1–N3_Å": 2.13, "bonded": "C to 2 Pt and 1 Si; N to 1 Pt and 1 Si"}, "after": {"eV_against_the_top_on_the_structures_mesh": -0.52, "parting_C1–N3_Å": 2.91, "bonded": "C to 2 Pt and 1 Si; N to 1 Pt and 1 Si"}}, "at_the_top": {"bonds_to_the_slab_Å": {"C1–Si(s)": [1.84], "C1–Pt(s)": [2.09, 2.5], "N3–Si(s)": [1.74], "N3–Pt(s)": [2.38]}, "own_bonds_Å": {"C1–H2": 1.09, "N3–H4": 1.03}, "bader_charge_e": -1.66, "bader_charges_e": {"C1": -0.82, "H2": 0.11, "N3": -1.32, "H4": 0.38}, "work_function_eV": {"clean": 5.07, "with_it": 4.86}, "d_band_centre_of_the_bonded_atoms_when_clean_eV": -3.4, "largest_move_of_a_slab_atom_Å": 0.47, "wavenumbers_cm-1": "424i 174 241 493 557 611 680 782 881 885 3096 3362", "structure_Å": "C1 0.00 0.00 0.70; H2 -0.70 0.10 1.53; N3 1.04 1.80 1.16; H4 0.41 2.49 1.58; Pt(s) -1.27 -1.23 -1.08; Pt(s) 0.11 1.26 -0.97; Si(s) 1.38 -1.12 0.23; Si(s) 2.23 2.30 -0.01"}}, "notes_on_the_results": {"doubts": ["CH* moves an atom of the slab by 0.8 Å, so it doesn't simply lie on the face as that was cut.", "NH* moves an atom of the slab by 1.4 Å, so it doesn't simply lie on the face as that was cut."]}, "run_times": ["a search for a fragment's poses with the learned potential PET-MAD (100 atoms): 224 s on 16 vCPUs (Intel Xeon).", "a search for a step's saddles with the learned potential PET-MAD (100 atoms): 777 s on 16 vCPUs (AMD EPYC).", "rev-vdW-DF2 search for a saddle and its ends in our DFT code, with the learned potential PET-MAD choosing the steps, 2 runs (100 atoms): 1,591 to 1,695 s each on 16 vCPUs (Intel Xeon).", "rev-vdW-DF2 relaxation of a slab in our DFT code (96 atoms): 43 s on 16 vCPUs (AMD EPYC).", "rev-vdW-DF2 single point on a slab in our DFT code, with a search for lower electronic states, 3 runs (96 to 100 atoms): 25 to 432 s each on 16 vCPUs (AMD EPYC, Intel Xeon).", "r²SCAN+rVV10 single point on a slab in our DFT code, with a search for lower electronic states, 2 runs (96 to 100 atoms): 137 to 146 s each on 16 vCPUs (AMD EPYC).", "optB88-vdW single point on a slab in our DFT code, with a search for lower electronic states, 2 runs (96 to 100 atoms): 42 to 55 s each on 16 vCPUs (AMD EPYC).", "RPBE single point on a slab in our DFT code, with a search for lower electronic states, 2 runs (96 to 100 atoms): 25 to 95 s each on 16 vCPUs (AMD EPYC, Intel Xeon).", "searches for saddles and their ends with a learned potential, and not DFT (100 atoms): 21 s on one shared H100.", "rev-vdW-DF2 force constants of an adsorbate by finite differences in our DFT code (100 atoms): 762 s on 16 vCPUs (Intel Xeon)."]}